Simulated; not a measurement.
{"formula": "Sc8Fe2Zn", "space_group": "Imm2", "property": "magnetic ground state among collinear orders", "method": {"name": "r²SCAN", "program": "dft", "known_error": "On metals of V to Ni other than oxides and halides in our tests, it told rightly whether a magnet has a net moment or is an antiferromagnet in 82 of 96, made strong magnets' net moments 14% too large on average, and gave moments to 13 of 22 that have no magnetic order. Its competing phases and elements may have used any of our builds. Put on one zero, their energies agreed within 0.13 meV per atom in nine of ten, but about one magnetic run in fifty ended in another state."}, "notes": ["The moments are spins alone, and a site's is that within a sphere whose radius is about 0.4 of its atom's shortest bond.", "A label such as Sc1 counts that element's sites, in the structure's order.", "r²SCAN puts the magnetic metals Cr, Fe and Co too low in energy beside many of their compounds, so one that has been made can seem unstable, most of all where that element is among its competing phases.", "Plain r²SCAN's moments in the antiferromagnetic metals that we tested were about right where the measured ones are large, but 1 to 2 μB too high where those are about 2 μB or less. Plain r²SCAN also gives moments, small or large, to many metals that have no magnetic order."], "caution": "Some of these results are doubtful; see the notes after them.", "structure": {"cell": {"a": 4.789, "b": 14.56, "c": 6.493}, "sites": [["Sc", "2a", 0, 0, 0], ["Sc", "2b", 0, 0.5, 0.2086], ["Sc", "4d", 0, 0.1607, 0.6242], ["Sc", "4d", 0, 0.2104, 0.0937], ["Sc", "4d", 0, 0.3881, 0.7813], ["Fe", "4d", 0, 0.3354, 0.3994], ["Zn", "2a", 0, 0, 0.4133]], "relaxed_in": "r²SCAN", "starting_structure": "a calculated one from the Alexandria database"}, "values": {"magnetic_order": "antiferromagnetic", "kind_of_order_is_decided_in_this_method": true, "net_moment_μB_per_formula_unit": 0.0, "site_moments_μB": {"Sc1": [0.17, -0.17], "Sc2": [0.15, -0.15], "Sc4": [0.14, -0.14], "Sc5": [0.1, -0.1], "Fe": [2.37, -2.37]}, "list_of_orders": [{"order": "the ground state's order (spins opposed in all of the Fe–Fe pairs at 4.74 Å and none at 4.79 Å)", "energy_meV_per_magnetic_atom": -31}, {"order": "spins opposed in half of the Fe–Fe pairs at 4.74 Å and 2/3 at 4.79 Å", "energy_meV_per_magnetic_atom": -26}, {"order": "spins opposed in all of the Fe–Fe pairs at 4.74 Å and 1/3 at 4.79 Å", "energy_meV_per_magnetic_atom": -17.1}, {"order": "spins opposed in half of the Fe–Fe pairs at 4.74 Å and all at 4.79 Å", "energy_meV_per_magnetic_atom": -6.3}, {"order": "parallel spins", "energy_meV_per_magnetic_atom": 0}]}, "ground_state": {"method": "r²SCAN", "program": "dft", "energy_above_hull_meV_per_atom": 79}, "notes_on_the_results": {"notes": ["By their coarse meshes of k-points, the list's energies can be several meV off.", "Spins are opposed in all of the Fe–Fe pairs at 4.74 Å and in none at 4.79 Å. The spins form alternating (001) layers, 3.2 Å apart.", "This is the lowest state found from 22 collinear starts. The list's distances and energies, per Fe, are from rougher runs with fewer k-points, on one structure close to the final one. With the two compared states relaxed and with the full k-points, this state lies 28 meV per Fe below parallel spins. The list leaves out further states, from +21 up."]}}